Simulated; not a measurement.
{"material": "amorphous SiO₂/largely crystalline HfO₂ with an oxide layer of 50% Ba and 50% Bi", "family": "dipole layers between amorphous silica and largely crystalline hafnia", "design": {"dopant": "Ba", "codopant": "Bi", "share": 50}, "added_cations_1e14_per_cm2": {"Ba": 3.63, "Bi": 3.63}, "method": "Learned potentials made this structure. NEP89 quenched the two films, and PET-MAD relaxed them, and then, with every mass set to 25 u, melted the middle of the stack at 5000 K, held it at 3200 K for 4.5 ps, cooled it to 1400 K in 9 ps and then to 100 K, and relaxed it. r²SCAN at 500 eV (PAW, Γ point, dipole correction) then relaxed it for up to 12 steps, towards 0.12 eV/Å. Atoms tagged 0 stayed where the potentials put them, and those tagged 2 moved as one body. The undoped stacks' and crystalline oxides' values were calculated beforehand in the DFT code, with the same PAW files. A threshold shift is the vacuum step of a blank, which is the same stack with a layer of HfO₂, less this stack's.", "check_against_measurements": "This method missed its check: for six elements, differences between mean shifts were 0.32 V off, where 0.25 was allowed and predicting no change gives 0.44. That supports a large change's direction, and not its size. The other quantities are unchecked. No measured shift was compared for Ba. No measured shift was compared for Bi.", "limits": "There is no silicon channel, gate metal or fixed charge, and the layer was put at the interface by hand. The potentials have no explicit long-range electrostatics. PET-MAD's energies favour large dipoles more than r²SCAN's do, so it probably exaggerates differences between layers. The slab's free faces can set its gap. The melt's height is fixed by an assumed volume for each oxide, which the added thickness mostly repeats.", "note": "This is one small glass. Its step scatters from glass to glass by 0.6 to 1.2 V, depending on the layer, so only the mean of many is a prediction. A state's shares are as the DFT code divides it among the atoms, and another division would give other shares.", "zero_of_the_shifts": "The blank only adds HfO₂ to HfO₂, which should shift nothing, yet its vacuum step lies 0.26 ± 0.05 V from that of the stack with no layer, for an unknown cause. So the zero of these shifts is unsure by about that much, and those from the blank were mostly more negative than the measured ones.", "threshold_shift_of_all_cells_V": {"mean": -1.156, "standard_error": 0.077, "cells": 127, "mean_from_the_stack_with_no_layer": -0.893}, "r2SCAN": {"vacuum_step_hafnia_less_silica_eV": -0.877, "slab_gap_eV": 3.941, "highest_filled_state_shares": {"O": 0.93, "Si": 0.02, "Hf": 0.01, "Bi": 0.03, "Ba": 0.01}, "lowest_empty_state_shares": {"O": 0.42, "Si": 0.0, "Hf": 0.26, "Bi": 0.29, "Ba": 0.03}, "threshold_shift_V": 0.104, "largest_force_left_eV_per_angstrom": 0.119, "dopants": {"Ba": {"effective_coordination_number": 6.25, "oxygen_bond_angstrom": 2.789, "share_of_its_oxygens_on_Si": 0.4, "share_of_its_oxygens_on_Hf": 0.68}, "Bi": {"effective_coordination_number": 3.43, "oxygen_bond_angstrom": 2.183, "share_of_its_oxygens_on_Si": 0.0, "share_of_its_oxygens_on_Hf": 0.92}}, "Si_O_Si_bridges": 44, "oxygens_on_one_Si": 8, "O_O_bonds": 0}, "structure_from_the_learned_potentials": {"cell_angstrom": [10.5, 10.5, 30.0], "elements": "O O O O O O Si O O O O Si O Si O O O O O O Si Si O O O Si O O Si Si O O Si O O O Si Si O O O Si O Si O Si O O O O O Si Si Si O O Si Si O Si O Si O Si O O O Si O O O Si O O O Hf O O O Hf Hf Hf O O O Hf Hf O O O O O O O O O O O Hf O O Hf O Hf O Hf O O Hf Hf O O Hf O O Hf Hf Hf O O O O O Hf Hf Hf O O O O O O Hf O O O Hf Hf O O Hf Hf O O Bi O Ba Ba O O O Bi O Bi O Bi O Ba O O O Ba", "tags": "100011010110110101000100011010111101001101001011100110001101101100100010121122221211212212122221111112212112212121122112222121111212211211122212111111111111111111", "positions_angstrom": [[10.451, 5.523, 12.851], [0.661, 9.747, 8.423], [6.392, 0.08, 6.159], [7.056, 6.276, 8.048], [0.706, 1.073, 10.351], [6.685, 4.38, 10.012], [3.548, 4.322, 8.67], [9.538, 3.565, 14.224], [1.014, 5.761, 5.8], [1.756, 9.138, 10.723], [5.697, 8.504, 13.497], [2.032, 4.522, 6.099], [4.235, 7.335, 11.397], [6.756, 9.202, 10.147], [0.21, 8.219, 6.305], [10.205, 3.327, 11.539], [8.786, 9.761, 7.148], [3.768, 5.366, 9.85], [6.623, 9.384, 8.573], [3.448, 2.837, 9.318], [7.683, 5.137, 8.979], [4.826, 8.616, 12.18], [4.848, 4.446, 7.701], [6.923, 8.059, 6.223], [3.56, 4.6, 5.448], [10.192, 6.565, 9.77], [5.338, 5.132, 12.119], [0.083, 6.417, 8.212], [1.516, 10.326, 9.673], [8.781, 2.547, 8.173], [7.283, 7.811, 10.88], [2.75, 5.245, 12.269], [0.392, 3.112, 15.069], [1.658, 7.473, 12.771], [0.452, 0.403, 6.045], [9.328, 1.106, 12.308], [10.4, 6.648, 6.602], [6.131, 1.59, 6.726], [1.002, 6.035, 10.552], [8.957, 8.924, 12.934], [1.228, 3.154, 5.65], [1.298, 6.034, 12.143], [7.602, 1.926, 7.285], [0.953, 1.858, 6.612], [9.862, 8.002, 10.478], [5.069, 4.354, 6.094], [8.841, 5.722, 9.968], [8.076, 10.02, 10.677], [0.027, 9.871, 15.934], [2.431, 1.623, 7.221], [10.278, 2.245, 7.666], [9.502, 4.204, 12.724], [9.871, 1.818, 10.97], [3.51, 1.493, 8.413], [5.62, 2.829, 5.774], [5.017, 1.381, 7.879], [8.676, 8.622, 11.398], [6.56, 4.109, 11.636], [8.871, 6.285, 6.115], [4.048, 5.75, 11.374], [0.706, 1.564, 14.659], [7.275, 6.494, 6.457], [7.95, 4.564, 12.402], [1.96, 8.997, 12.307], [2.263, 4.556, 7.711], [8.531, 4.134, 8.041], [8.805, 2.053, 9.731], [10.399, 9.663, 6.978], [6.222, 5.468, 5.702], [3.064, 0.186, 9.222], [1.117, 9.952, 13.196], [7.186, 9.444, 7.038], [8.83, 9.073, 19.793], [4.101, 10.264, 24.54], [2.41, 1.513, 18.503], [9.436, 7.252, 20.287], [9.338, 2.617, 22.539], [7.598, 7.824, 24.495], [7.603, 10.266, 24.543], [5.849, 3.865, 24.123], [5.972, 5.628, 20.372], [7.6, 1.206, 23.018], [0.947, 3.888, 20.443], [7.544, 1.223, 20.852], [4.099, 2.571, 24.49], [1.034, 0.946, 16.841], [4.104, 6.451, 23.017], [9.351, 0.087, 22.729], [7.288, 3.986, 20.869], [4.098, 5.014, 24.548], [4.096, 6.349, 20.932], [2.344, 2.611, 22.537], [0.604, 5.01, 24.552], [9.346, 7.865, 22.537], [5.853, 0.088, 22.725], [7.296, 8.376, 17.102], [9.412, 7.349, 16.016], [5.806, 1.444, 18.622], [2.372, 5.396, 20.295], [9.29, 5.387, 19.387], [5.609, 6.762, 18.742], [5.853, 9.116, 24.115], [5.846, 2.614, 22.534], [4.263, 1.284, 17.301], [7.599, 5.015, 24.552], [9.28, 3.772, 20.55], [8.341, 0.719, 15.048], [0.594, 2.568, 24.493], [9.348, 3.865, 24.127], [9.279, 0.57, 19.796], [5.852, 5.335, 22.733], [0.29, 10.324, 18.427], [7.6, 6.454, 23.022], [2.757, 5.807, 18.415], [4.097, 3.3, 16.903], [2.354, 9.113, 24.115], [0.604, 6.448, 23.02], [9.93, 0.05, 13.971], [5.648, 1.131, 15.83], [2.36, 7.86, 22.53], [7.593, 2.572, 24.495], [4.108, 7.821, 24.488], [9.352, 5.338, 22.74], [2.297, 2.284, 20.354], [4.1, 1.202, 23.015], [4.492, 5.114, 17.647], [10.332, 7.528, 18.43], [7.583, 6.68, 20.915], [0.785, 6.68, 20.911], [0.609, 7.819, 24.487], [5.728, 4.167, 19.007], [2.352, 5.333, 22.73], [9.351, 9.117, 24.12], [2.805, 0.466, 16.125], [4.357, 9.587, 17.935], [0.602, 10.26, 24.546], [9.396, 8.987, 17.355], [5.897, 2.422, 20.319], [8.26, 0.223, 17.937], [2.349, 0.085, 22.726], [0.6, 1.2, 23.02], [2.35, 3.864, 24.123], [0.606, 1.044, 20.866], [5.853, 7.863, 22.53], [6.138, 8.899, 18.824], [5.433, 9.61, 10.997], [2.328, 9.273, 19.983], [6.666, 0.589, 13.13], [4.088, 1.293, 20.88], [7.969, 5.191, 16.778], [6.049, 2.707, 12.131], [7.564, 1.806, 16.676], [0.061, 2.79, 16.665], [10.006, 5.587, 17.238], [3.488, 9.388, 12.723], [7.329, 6.766, 15.581], [1.591, 4.128, 14.886], [3.948, 3.746, 14.323], [3.606, 3.805, 20.323], [4.934, 6.024, 15.972], [9.256, 2.473, 19.167], [3.854, 8.618, 15.45]]}, "structure_after_r2SCAN": {"cell_angstrom": [10.5, 10.5, 30.0], "elements": "O O O O O O Si O O O O Si O Si O O O O O O Si Si O O O Si O O Si Si O O Si O O O Si Si O O O Si O Si O Si O O O O O Si Si Si O O Si Si O Si O Si O Si O O O Si O O O Si O O O Hf O O O Hf Hf Hf O O O Hf Hf O O O O O O O O O O O Hf O O Hf O Hf O Hf O O Hf Hf O O Hf O O Hf Hf Hf O O O O O Hf Hf Hf O O O O O O Hf O O O Hf Hf O O Hf Hf O O Bi O Ba Ba O O O Bi O Bi O Bi O Ba O O O Ba", "tags": "100011010110110101000100011010111101001101001011100110001101101100100010121122221211212212122221111112212112212121122112222121111212211211122212111111111111111111", "positions_angstrom": [[10.422, 5.525, 12.811], [0.661, 9.747, 8.423], [6.392, 0.08, 6.159], [7.056, 6.276, 8.048], [0.704, 1.029, 10.367], [6.676, 4.365, 9.989], [3.548, 4.322, 8.67], [9.534, 3.543, 14.182], [1.014, 5.761, 5.8], [1.795, 9.048, 10.633], [5.641, 8.484, 13.483], [2.032, 4.522, 6.099], [4.204, 7.342, 11.376], [6.737, 9.189, 10.141], [0.21, 8.219, 6.305], [10.232, 3.305, 11.516], [8.786, 9.761, 7.148], [3.769, 5.375, 9.839], [6.623, 9.384, 8.573], [3.448, 2.837, 9.318], [7.683, 5.137, 8.979], [4.792, 8.62, 12.158], [4.848, 4.446, 7.701], [6.923, 8.059, 6.223], [3.56, 4.6, 5.448], [10.195, 6.551, 9.769], [5.353, 5.157, 12.088], [0.083, 6.417, 8.212], [1.524, 10.302, 9.666], [8.781, 2.547, 8.173], [7.254, 7.784, 10.848], [2.754, 5.242, 12.255], [0.419, 3.074, 14.963], [1.652, 7.466, 12.774], [0.452, 0.403, 6.045], [9.258, 1.105, 12.27], [10.4, 6.648, 6.602], [6.131, 1.59, 6.726], [1.01, 6.028, 10.546], [8.902, 8.87, 12.91], [1.228, 3.154, 5.65], [1.296, 6.019, 12.139], [7.602, 1.926, 7.285], [0.953, 1.858, 6.612], [9.851, 7.994, 10.457], [5.069, 4.354, 6.094], [8.843, 5.709, 9.974], [8.063, 9.992, 10.658], [0.069, 9.785, 15.777], [2.431, 1.623, 7.221], [10.278, 2.245, 7.666], [9.502, 4.182, 12.684], [9.869, 1.799, 10.955], [3.51, 1.493, 8.413], [5.62, 2.829, 5.774], [5.017, 1.381, 7.879], [8.648, 8.588, 11.366], [6.543, 4.098, 11.608], [8.871, 6.285, 6.115], [4.045, 5.757, 11.364], [0.678, 1.519, 14.549], [7.275, 6.494, 6.457], [7.943, 4.511, 12.364], [1.944, 8.971, 12.226], [2.263, 4.556, 7.711], [8.531, 4.134, 8.041], [8.804, 2.042, 9.721], [10.399, 9.663, 6.978], [6.222, 5.468, 5.702], [3.064, 0.186, 9.222], [1.051, 9.987, 12.986], [7.186, 9.444, 7.038], [8.784, 9.015, 19.58], [4.095, 10.226, 24.321], [2.41, 1.433, 18.308], [9.421, 7.198, 20.058], [9.332, 2.58, 22.32], [7.592, 7.786, 24.276], [7.598, 10.229, 24.324], [5.843, 3.827, 23.904], [5.97, 5.572, 20.16], [7.594, 1.169, 22.799], [0.935, 3.854, 20.239], [7.526, 1.17, 20.649], [4.093, 2.534, 24.271], [1.048, 0.897, 16.69], [4.098, 6.414, 22.798], [9.345, 0.05, 22.51], [7.288, 3.933, 20.667], [4.092, 4.977, 24.329], [4.083, 6.304, 20.714], [2.338, 2.573, 22.318], [0.598, 4.973, 24.334], [9.34, 7.827, 22.318], [5.847, 0.051, 22.506], [7.226, 8.363, 16.895], [9.315, 7.34, 15.813], [5.811, 1.376, 18.414], [2.357, 5.374, 20.072], [9.26, 5.338, 19.151], [5.603, 6.701, 18.532], [5.847, 9.079, 23.896], [5.84, 2.577, 22.316], [4.253, 1.207, 17.097], [7.593, 4.978, 24.333], [9.275, 3.73, 20.337], [8.335, 0.658, 14.995], [0.588, 2.531, 24.274], [9.342, 3.828, 23.908], [9.266, 0.508, 19.62], [5.846, 5.298, 22.514], [0.263, 10.267, 18.256], [7.595, 6.417, 22.804], [2.737, 5.794, 18.196], [4.052, 3.236, 16.752], [2.348, 9.076, 23.896], [0.598, 6.411, 22.801], [9.899, -0.001, 13.89], [5.638, 1.191, 15.631], [2.354, 7.823, 22.312], [7.587, 2.535, 24.276], [4.102, 7.784, 24.269], [9.346, 5.301, 22.521], [2.284, 2.259, 20.141], [4.094, 1.165, 22.796], [4.463, 5.049, 17.456], [10.292, 7.483, 18.201], [7.578, 6.625, 20.7], [0.773, 6.654, 20.687], [0.603, 7.782, 24.268], [5.739, 4.109, 18.794], [2.346, 5.295, 22.511], [9.346, 9.08, 23.901], [2.803, 0.42, 15.908], [4.31, 9.527, 17.724], [0.596, 10.222, 24.327], [9.341, 8.951, 17.154], [5.894, 2.372, 20.106], [8.234, 0.188, 17.772], [2.343, 0.047, 22.508], [0.594, 1.163, 22.801], [2.344, 3.827, 23.904], [0.61, 1.0, 20.66], [5.847, 7.826, 22.312], [6.1, 8.85, 18.624], [5.412, 9.605, 10.976], [2.318, 9.236, 19.816], [6.626, 0.573, 13.116], [4.078, 1.266, 20.666], [7.888, 5.164, 16.548], [5.981, 2.713, 12.102], [7.543, 1.814, 16.573], [0.138, 2.767, 16.565], [9.925, 5.561, 16.989], [3.452, 9.398, 12.679], [7.225, 6.746, 15.36], [1.61, 4.073, 14.698], [3.96, 3.549, 14.154], [3.579, 3.777, 20.056], [4.888, 5.952, 15.774], [9.232, 2.411, 18.979], [3.637, 8.442, 15.351]]}, "run_times": ["melt and quench of 2 cells with the learned potential PET-MAD, 64 runs (162 atoms): 2,281 to 5,493 s each on 4 vCPUs (AMD EPYC, Intel Xeon).", "r²SCAN relaxation, 128 runs (162 atoms): 98 to 1,058 s each on 16 vCPUs (AMD EPYC, Intel Xeon).", "HSE06 single point, 4 runs (162 atoms): 398 to 1,083 s each on 16 vCPUs (AMD EPYC, Intel Xeon)."]}